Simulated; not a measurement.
{"property": "how strain changes a point defect's energies", "host": "hcp Ti", "formula": "Ti", "defect": "Li on a site of Ti", "symbol": "Li_Ti", "method": "Plane-wave PAW DFT, in a supercell of 96 sites with 6×6×4 k-points, Methfessel–Paxton smearing of 0.2 eV and the defect's own symmetry, at 0 K and without vibrations, dispersion or spin–orbit coupling. It started on that site and was rattled and relaxed, and no other site was searched. PBEsol relaxed the atoms to 0.005 eV/Å without strain, and to 0.01 at each strain of the series. r²SCAN and RPBE each moved the atoms again, without strain. Each method has its own lattice and elastic constants, and its cutoff's middle is 390 eV in PBEsol, 450 eV in r²SCAN and 390 eV in RPBE. Each relaxed cell was searched for lower electronic states of that symmetry. A strained one starts from the unstrained structure and magnetic order, so another form may come lower under strain. Dipoles come from the stress less the perfect supercell's, averaged over the defect's own symmetry.", "known_error": "On about 4×4×4 k-points the main method (PBEsol, or RPBE in Fe, Co and Ni) missed 63 measured volumes of solutes and vacancies in elemental metals by just over 25% of their mean size on average, with every clear sign right, which narrowly fails a mark that was set beforehand. It was worst in iron and for both vacancies that were checked, whose contractions came out about twice the measured ones. No compound was checked. The series' departures from straight lines depend on the k-mesh, and are unsure.", "definitions": "Strain and stress are positive in tension. The conventional cell's a lies along x and its b in the plane of x and y, and tensors are listed as xx, yy, zz, yz, xz and xy. The elastic dipole is minus the formation energy's slope in the strain, with the atoms' chemical potentials fixed. The relaxation volume is that energy's slope in the pressure, where 1 Å³ is 6.24 meV/GPa. It's the crystal's change of volume at a fixed number of sites. An atom's listed neighbours are only its nearest, and may leave out bonds that are over about a tenth longer. Under biaxial strain the crystal is a film on the named plane with a free face, and under uniaxial stress a bar along the named direction with free sides, both by linear elasticity.", "notes": ["In this host the slopes under biaxial strain or uniaxial stress may depend on the k-mesh. In three of eight repeats on a finer k-mesh in non-cubic metals, a single defect's slope under biaxial strain or uniaxial stress moved by 12 to 17%, while its volume held."], "host_crystal": {"space_group": "P6_3/mmc", "a_b_c_Å": {"PBEsol": [2.901, 2.901, 4.589], "r²SCAN": [2.935, 2.935, 4.637], "RPBE": [2.967, 2.967, 4.695]}, "volume_per_atom_Å3": {"PBEsol": 16.72, "r²SCAN": 17.3, "RPBE": 17.89}, "bulk_modulus_GPa": {"PBEsol": 120, "r²SCAN": 118, "RPBE": 106}, "elastic_constants_in_PBEsol_GPa": {"C11": 178, "C12": 95, "C13": 82, "C33": 201, "C44": 41, "C66": 41}}, "structure_in_PBEsol": {"point_group_within_0.04_Å": "-6m2", "in_words": "One Li has 12 Ti at 2.84 to 2.90 Å, and lies on a site of Ti, which in the perfect crystal has 12 neighbours at a mean 2.87 Å.", "nearest_atoms_Å": ["Li 0.00 0.00 0.00", "Ti 1.46 -0.84 2.29", "Ti 1.46 -0.84 -2.29", "Ti 0.00 1.69 2.29", "Ti -1.46 -0.84 2.29", "Ti 0.00 1.69 -2.29", "Ti -1.46 -0.84 -2.29", "Ti -1.48 2.50 0.00", "Ti -2.90 0.03 0.00", "Ti 1.42 -2.53 0.00", "Ti 2.90 0.03 0.00", "Ti -1.42 -2.53 0.00", "Ti 1.48 2.50 0.00"]}, "elastic_dipole_eV": {"PBEsol": [-1.5, -1.5, -1.4, 0.0, 0.0, 0.0], "r²SCAN": [-1.4, -1.4, -1.4, 0.0, 0.0, 0.0], "RPBE": [-1.2, -1.2, -1.0, 0.0, 0.0, 0.0]}, "relaxation_volume_Å3": {"PBEsol": -2.0, "r²SCAN": -1.9, "RPBE": -1.8}, "slopes_of_the_formation_energy": {"meV_per_%_of_biaxial_strain": {"(0 0 1)": {"PBEsol": 19, "r²SCAN": 18, "RPBE": 17}}, "meV_per_%_of_strain_under_uniaxial_stress": {"[1 0 0]": {"PBEsol": 5, "r²SCAN": 6, "RPBE": 5}}}, "agreement_of_the_methods": "Each of the defect's volumes and slopes has 3 methods. Of the 2 that aren't close to zero, they agree on every sign, and their range is a median 9% of the largest size.", "series_in_PBEsol": {"hydrostatic_pressure": {"volume_change_%": [-1.5, 0.0, 1.5], "pressure_GPa": [1.85, 0.0, -1.74], "defect": {"change_in_formation_energy_meV": [-25, 0, 20], "mean_distance_from_Li_to_its_12_nearest_Ti_Å": [2.854, 2.873, 2.892]}}, "biaxial_strain_on_(0 0 1)": {"strain_%": [-2.0, -1.0, 0.0, 1.0, 2.0], "stress_GPa": [-4.26, -2.1, 0.0, 2.02, 3.93], "volume_change_per_unit_strain": 1.18, "defect": {"change_in_formation_energy_meV": [-48, -22, 0, 15, 22], "mean_distance_from_Li_to_its_12_nearest_Ti_Å": [2.849, 2.861, 2.873, 2.884, 2.896]}}, "uniaxial_stress_along_[1 0 0]": {"strain_%": [-1.0, 0.0, 1.0], "stress_GPa": [-1.24, 0.0, 1.11], "volume_change_per_unit_strain": 0.34, "defect": {"change_in_formation_energy_meV": [-2, 0, 9], "mean_distance_from_Li_to_its_12_nearest_Ti_Å": [2.87, 2.873, 2.876]}}}, "run_times": ["PBEsol relaxation, in the DFT code (96 atoms): 37 s on 32 vCPUs (AMD EPYC).", "PBEsol relaxation and search for lower states of the perfect supercell, in the DFT code (96 atoms): 93 s on 32 vCPUs (AMD EPYC).", "PBEsol relaxation and search for lower states, in the DFT code (96 atoms): 762 s on 32 vCPUs (Intel Xeon).", "PBEsol relaxations and searches for lower states under strain of the perfect supercell, in the DFT code, 3 runs (96 atoms): 123 to 207 s each on 32 vCPUs (AMD EPYC).", "PBEsol relaxations and searches for lower states under strain, in the DFT code, 3 runs (96 atoms): 681 to 1,665 s each on 32 vCPUs (AMD EPYC, Intel Xeon).", "r²SCAN relaxation and search for lower states of the perfect supercell, in the DFT code (96 atoms): 90 s on 32 vCPUs (AMD EPYC).", "r²SCAN relaxation and search for lower states, in the DFT code (96 atoms): 343 s on 32 vCPUs (AMD EPYC).", "RPBE relaxation and search for lower states of the perfect supercell, in the DFT code (96 atoms): 54 s on 32 vCPUs (AMD EPYC).", "RPBE relaxation and search for lower states, in the DFT code (96 atoms): 205 s on 32 vCPUs (AMD EPYC)."]}